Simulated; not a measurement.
{"formula": "CsGaCr2O8", "space_group": "P-3m1", "property": "spin–orbit splittings at the band edges", "method": {"name": "r²SCAN with spin–orbit coupling", "program": "dft", "known_error": "In our tests on 11 semiconductors with no atom heavier than tellurium, r²SCAN's split-off energies were typically 5% under the measured ones (in Carrier and Wei, arXiv:cond-mat/0403409), while its gaps are usually too narrow, and its spin splittings have had only one test against measurement (Sakano et al., arXiv:1205.3005)."}, "notes": ["The bands, and so the gap, were made self-consistent with spin–orbit coupling, with no atom moved.", "The crystal has an inversion, which with time reversal keeps every level twofold, so no band's spins are split.", "The remaining notes are on the crystal's structure and ground state.", "In a chromate or an alkali metal's vanadate, the gap in r²SCAN can be too wide, as four were by 15 to 23% in our tests."], "caution": "The crystal's structure or ground state is in some doubt; see the notes after the results.", "structure": {"cell": {"a": 5.42, "c": 8.063}, "sites": [["Cs", "1a", 0, 0, 0], ["Ga", "1b", 0, 0, 0.5], ["Cr", "2d", "1/3", "2/3", 0.2923], ["O", "2d", "1/3", "2/3", 0.0939], ["O", "6i", 0.1664, 0.8336, 0.3558]], "relaxed_in": "r²SCAN", "starting_structure": "a guess, made by putting other elements into a known structure and scaling its cell"}, "values": {"r²SCAN_gap_without_the_coupling_eV": 2.8, "r²SCAN_gap_with_the_coupling_eV": 2.8, "valence_top_at": "A", "conduction_bottom_at": "M", "valence_spin_splitting_meV": 0, "valence_spin_splitting_coefficient_α_eV_Å": 0, "conduction_spin_splitting_meV": 0, "conduction_spin_splitting_coefficient_α_eV_Å": 0}, "ground_state": {"method": "r²SCAN", "program": "dft", "energy_above_hull_meV_per_atom": 8, "magnetic_order": "none"}, "notes_on_the_results": {"notes": ["Without the coupling, the conduction edge at M has three levels within 254 meV. With it, the second pair of levels there lies 217 meV higher than the first, and the third 257 meV higher. The closest fit to one threefold level has a split-off energy of 28 meV. That doesn't count as a value, since unrelated levels can fit so small an energy by chance.", "Without the coupling, the valence edge isn't a threefold level that lies clear of the other bands, so it gets no split-off energy.", "The remaining notes are on the crystal's structure and ground state.", "The crystal's relaxation moved far from the starting structure.", "The crystal lies 8 meV per atom above another structure of this formula, one from Alexandria in space group P-3."]}, "run_times": {"this_property": ["r²SCAN+SOC single point with band energies (12 atoms, 75 k-points, with a search for the band edges over many further k-points): 10 s on 16 vCPUs (Intel Xeon)."]}}